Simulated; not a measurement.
{"formula": "TiNb4V", "space_group": "P-1", "property": "relaxed structure and formation energy", "method": {"name": "r²SCAN", "program": "dft", "known_error": "On magnetic metals in our tests, it missed measured formation enthalpies by 0.08 eV per atom and volumes by 2% on average. Its competing phases and elements may have used any of our builds. Put on one zero, their energies agreed within 0.13 meV per atom in nine of ten, but about one magnetic run in fifty ended in another state."}, "notes": ["A learned potential took the relaxation's first steps, and DFT finished it. No distortion of lower symmetry was looked for, except any that an order of spins or orbitals brings, so the crystal may be unstable against one.", "The hull is built from a list of measured and predicted phases of these elements, in the same method. Most of those were relaxed by a learned potential and then loosely by DFT, which in a few left the potential's cell as it was.", "In our tests the cohesive energies of 22 transition metals missed by 0.4 eV per atom on average, and a compound carries its elements' errors in proportion.", "The states at the Fermi level are averaged over about 0.1 eV.", "A label such as Nb1 counts that element's sites, in the structure's order.", "The formation energy is relative to ω-Ti (lower in r²SCAN than its usual form), bcc Nb and bcc V.", "Our list of phases has no other structure of this formula, so none was compared.", "r²SCAN can give a metal moments that are too large, or that the real one lacks, and can choose the wrong order."], "values": {"formation_energy_eV_per_atom": 0.053, "energy_above_hull_meV_per_atom": 69, "cohesive_energy_eV_per_atom": 5.79, "band_gap_eV": 0.0, "states_at_fermi_level_per_eV_per_atom": 1.32, "unenhanced_sommerfeld_coefficient_mJ_per_K2_per_mol_of_atoms": 3.11, "density_g_per_cm3": 7.53, "volume_Å3_per_atom": 17.29, "magnetic_order": "antiferromagnetic", "kind_of_order_is_decided_in_this_method": true, "net_moment_μB_per_formula_unit": 0.0, "dimensions_of_bonding": 3, "is_polar": false, "nearest_neighbours_Å": {"Nb–Nb": 2.66, "Nb–V": 2.71, "Ti–Nb": 2.75}, "neighbours": {"Ti": "10 Nb at 2.75 to 3.19 Å, 2 Ti at 3.28 Å and 2 V at 3.30 Å", "Nb1": "2 V at 2.71 and 2.84 Å, 9 Nb at 2.73 to 3.38 Å and 3 Ti (1 at 2.87, 1 at 2.89 and 1 at 3.19 Å)", "Nb2": "9 Nb at 2.66 to 3.38 Å, 2 Ti at 2.75 and 2.87 Å and 3 V (1 at 2.82, 1 at 2.83 and 1 at 3.21 Å)", "V": "10 Nb (8 at 2.71 to 2.84 and 2 at 3.21 Å), 2 V at 3.28 Å and 2 Ti at 3.30 Å"}, "lowest_mixture_of_other_formulas": [{"formula": "Nb", "share_of_atoms": 0.583}, {"formula": "NbV2", "space_group": "P6_3/mmc", "share_of_atoms": 0.25, "formation_energy_eV_per_atom": -0.063, "structure_is_by_analogy": true}, {"formula": "Ti", "share_of_atoms": 0.167}], "energy_above_that_mixture_meV_per_atom": 69}, "structure": {"cell": {"a": 3.283, "b": 5.34, "c": 6.603, "alpha": 69.31, "beta": 88.39, "gamma": 73.93}, "sites": [["Ti", "1a", 0, 0, 0], ["Nb", "2i", 0.3359, 0.3345, 0.1707], ["Nb", "2i", 0.3376, 0.3313, 0.6593], ["V", "1b", 0, 0, 0.5]], "relaxed_in": "r²SCAN", "before_relaxation": {"source": "a calculated one from the Alexandria database", "space_group": "P-1", "cell": {"a": 3.256, "b": 5.395, "c": 6.578, "alpha": 68.83, "beta": 88.38, "gamma": 74.98}, "sites": [["Ti", "1a", 0, 0, 0], ["Nb", "2i", 0.3359, 0.3291, 0.174], ["Nb", "2i", 0.3394, 0.328, 0.6596], ["V", "1b", 0, 0, 0.5]]}}, "run_times": {"relaxation_and_ground_state": ["The learned potential PET-OMat, first guess at the structure, which DFT may not use (6 atoms): 8 s on 4 vCPUs (AMD EPYC).", "r²SCAN single point, 5 runs (6 atoms): from 13 s (378 k-points, light settings) to 31 s (112 k-points, spin-polarised) on 4 vCPUs (AMD EPYC), summing to 87 s.", "r²SCAN single point, 32 runs: from 7 s (6 atoms, 378 k-points, spin-polarised, light settings) to 34 s (12 atoms, 504 k-points, spin-polarised) on 16 vCPUs (AMD EPYC), summing to 8.3 min.", "r²SCAN relaxation, 8 runs: from 18 s (6 atoms, 420 k-points, 6 steps) to 1.9 min (6 atoms, 1,008 k-points, spin-polarised, 7 steps) on 16 vCPUs (AMD EPYC), summing to 6.1 min.", "r²SCAN single point with band energies (12 atoms, 504 k-points, bands at 562 k-points, spin-polarised): 72 s on 16 vCPUs (AMD EPYC).", "Together these used 4.3 vCPU-hours."]}}